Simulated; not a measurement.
{"formula": "C10H11ClO3", "space_group": "Cc", "property": "band gap", "method": {"name": "HSE06, without phonons or spin–orbit coupling, but for the values that name the coupling", "program": "dft", "known_error": "In our tests on crystals of molecules or rare-gas atoms, HSE06's gap was 2 to 4.6 eV narrower than our G₀W₀'s and 3.8 narrower than one measured band gap, though 0.3 above one edge of absorption."}, "notes": ["HSE06's band edges were sought on its k-mesh, at points where the ground state's bands lie at or near their edges, and where its own levels pointed to a narrower gap. So a place that symmetry doesn't fix is usually taken from those bands, and is only rough.", "Coordinates of k are in the reciprocal axes of the conventional cell."], "values": {"band_gap_eV": 5.05, "gap_type": "indirect", "valence_top_at": "near k = (0.36, 1, −0.04)", "conduction_bottom_at": "near k = (0.5, 0.17, −0.2)", "least_direct_gap_eV": 5.09, "least_direct_gap_at": "near k = (0.44, 0, −0.04)", "band_gap_with_spin_orbit_eV": 5.05}, "structure": {"cell": {"a": 4.97, "b": 24.25, "c": 7.803, "beta": 105.79}, "sites": [["C", "4a", 0, 0.0791, 0], ["C", "4a", 0.0532, 0.2477, 0.5704], ["C", "4a", 0.0316, 0.1242, 0.1144], ["C", "4a", 0.1351, 0.0794, 0.8649], ["C", "4a", 0.1509, 0.4008, 0.9416], ["C", "4a", 0.1974, 0.1692, 0.0935], ["C", "4a", 0.2538, 0.4169, 0.7834], ["C", "4a", 0.2952, 0.2624, 0.1312], ["C", "4a", 0.3023, 0.1232, 0.8443], ["C", "4a", 0.3353, 0.1681, 0.9598], ["H", "4a", 0.0003, 0.3671, 0.9098], ["H", "4a", 0.1114, 0.2109, 0.5083], ["H", "4a", 0.0783, 0.4253, 0.6671], ["H", "4a", 0.1117, 0.0444, 0.7757], ["H", "4a", 0.1195, 0.2747, 0.0189], ["H", "4a", 0.2272, 0.2608, 0.6815], ["H", "4a", 0.3237, 0.3902, 0.0565], ["H", "4a", 0.331, 0.2936, 0.2352], ["H", "4a", 0.4134, 0.123, 0.7427], ["H", "4a", 0.3877, 0.4534, 0.8143], ["H", "4a", 0.3684, 0.4553, 0.5129], ["O", "4a", 0.2193, 0.2128, 0.2073], ["O", "4a", 0.4118, 0.3708, 0.7511], ["O", "4a", 0.5013, 0.2103, 0.9353], ["Cl", "4a", 0.4755, 0.0411, 0.5038]], "relaxed_in": "r²SCAN+rVV10", "starting_structure": "a measured one from the Crystallography Open Database"}, "ground_state": {"method": "r²SCAN+rVV10", "program": "dft", "energy_above_hull_meV_per_atom": 250, "band_gap_eV": 4.18, "magnetic_order": "none"}, "notes_on_the_results": {"notes": ["At their nearest, the two edges' k-points lie 0.29 Å⁻¹ apart.", "Spin–orbit coupling doesn't change the gap in r²SCAN on this structure, and so is taken not to change HSE06's.", "The remaining notes are on the crystal's structure and ground state.", "Its volume ends 9% smaller than in the measured structure from which it began. The calculation leaves out thermal and zero-point expansion."]}, "run_times": {"this_property": ["HSE06 single point with band energies (50 atoms, 15 k-points, bands at 11 k-points): 77 s on 16 vCPUs (Intel Xeon).", "r²SCAN single point, 2 runs (50 atoms): 15 s (36 k-points) and 36 s (135 k-points) on 16 vCPUs (Intel Xeon).", "r²SCAN single point with band energies, 3 runs (50 atoms, 36 k-points): from 14 s (bands at 10 k-points) to 51 s (bands at 84 k-points) on 16 vCPUs (Intel Xeon), summing to 1.7 min.", "r²SCAN+SOC single point with band energies (50 atoms, 36 k-points, with a search for the band edges over many further k-points): 2.4 min on 16 vCPUs (Intel Xeon).", "Together these used 99 vCPU-minutes.", "Of these, the runs added for a study of the band edges with spin–orbit coupling (methods run: r²SCAN, r²SCAN+SOC) used 79 vCPU-minutes.", "A calculation may also rest on runs that weren't added for it."]}}